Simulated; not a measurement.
{"formula": "Ni7Al", "space_group": "Fm-3m", "property": "plasma frequency and Fermi velocity", "method": {"name": "r²SCAN", "program": "The DFT code and BoltzTraP2 26.3.1", "known_error": "In our tests on 28 metals, its plasma frequencies missed the measured ones by 13% in the median and were mostly too high, most of all in the magnets Fe and FeSn, at 1.7 and 2.6 times the measured."}, "notes": ["BoltzTraP2 interpolated the bands from 511 irreducible k-points. The sums over the Fermi surface are at 300 K, without spin–orbit coupling. The plasma frequency is Drude's, unscreened. All electrons are taken to have one mean free path λ, which isn't calculated. Correlations that make electrons heavier are left out.", "These are the figures of the magnetic order that is given, and can change much with that order.", "The remaining notes are on the crystal's structure and ground state.", "r²SCAN can give a metal moments that are too large, or that the real one lacks, and can choose the wrong order."], "caution": "The crystal's structure or ground state is in some doubt; see the notes after the results.", "structure": {"cell": {"a": 7.008}, "sites": [["Ni", "4a", 0, 0, 0], ["Ni", "24d", 0, 0.25, 0.25], ["Al", "4b", 0.5, 0.5, 0.5]], "relaxed_in": "r²SCAN", "starting_structure": "a calculated one from the Alexandria database"}, "values": {"plasma_frequency_eV": 5.22, "rms_fermi_velocity_1e5_m_per_s": 3.28, "resistivity_times_mean_free_path_1e-16_ohm_m2": 6.97, "spin_polarisation_of_current_percent": 10}, "ground_state": {"method": "r²SCAN", "program": "dft", "energy_above_hull_meV_per_atom": 23, "magnetic_order": "ferromagnetic"}, "notes_on_the_results": {"notes": ["The mean plasma frequency is 3.88 eV for the majority spin and 3.50 eV for the minority spin, which add in squares. In these sums the two spins have 0.20 and 0.85 states per eV and atom, with root-mean-square velocities of 5.60 and 2.44 × 10⁵ m/s. With one relaxation time, the current's spin polarisation is 10%, in favour of the majority spin.", "The remaining notes are on the crystal's structure and ground state.", "Another structure of this formula, one from Alexandria in space group I4/mmm, lies 6 meV per atom below the crystal."]}, "run_times": {"this_property": ["r²SCAN single point with band energies, 2 runs (8 atoms, 1,024 k-points, spin-polarised): 17 s (bands at 45 k-points) and 21 s (bands at 84 k-points) on 4 vCPUs (AMD EPYC).", "r²SCAN single point with band energies, 5 runs (8 atoms, 1,024 k-points, spin-polarised): from 11 s (bands at 320 k-points) to 18 s (bands at 511 k-points) on 16 vCPUs (AMD EPYC), summing to 79 s.", "BoltzTraP2, band interpolation and Boltzmann transport, 4 runs (8 atoms, 15 bands): from 13 s (45 irreducible k-points) to 15 s (511 irreducible k-points) on 4 vCPUs (AMD EPYC), summing to 56 s.", "Together these used 27 vCPU-minutes."]}}